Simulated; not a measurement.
{"formula": "Ti4Rh5In", "space_group": "P4/mmm", "property": "electric field gradients and quadrupole couplings", "method": {"name": "r²SCAN", "program": "dft", "known_error": "In our tests on 74 crystals, 83 quadrupole couplings of various elements lay typically 10% from the measured ones, and within 25% four times in five, though small ones can be far off."}, "notes": ["The gradients are for atoms at rest. Vzz is the tensor's principal value of largest size. A coupling is the size of eQVzz/h, for the isotope's tabulated quadrupole moment Q (Stone, IAEA, INDC(NDS)-0833, 2021). A site's number counts its element's sites in the structure's order.", "Spin–orbit coupling is left out, which can move the gradients at and beside In. In our tests it moved some heavy elements' by next to nothing, and Bi's in Bi₂Se₃ by over half."], "caution": "Some of these results are doubtful; see the notes after them.", "structure": {"cell": {"a": 2.995, "c": 16.876}, "sites": [["Ti", "2g", 0, 0, 0.0986], ["Ti", "2g", 0, 0, 0.2955], ["Rh", "1c", 0.5, 0.5, 0], ["Rh", "2h", 0.5, 0.5, 0.1977], ["Rh", "2h", 0.5, 0.5, 0.3843], ["In", "1b", 0, 0, 0.5]], "relaxed_in": "r²SCAN", "starting_structure": "a calculated one from the Alexandria database"}, "values": {"sites": {"Ti1": {"Vzz_1e21_V_per_m2": -0.58, "asymmetry": 0.0, "isotope": "49Ti", "quadrupole_coupling_size_MHz": 3.48, "highest_NQR_line_MHz": 0.745}, "Ti2": {"Vzz_1e21_V_per_m2": 1.03, "asymmetry": 0.0, "isotope": "49Ti", "quadrupole_coupling_size_MHz": 6.16, "highest_NQR_line_MHz": 1.32}, "Rh1": {"Vzz_1e21_V_per_m2": 2.49, "asymmetry": 0.0}, "Rh2": {"Vzz_1e21_V_per_m2": 1.18, "asymmetry": 0.0}, "Rh3": {"Vzz_1e21_V_per_m2": -2.55, "asymmetry": 0.0}, "In": {"Vzz_1e21_V_per_m2": -6.86, "asymmetry": 0.0, "Vzz_axis": "along c", "isotope": "115In", "quadrupole_coupling_size_MHz": 128, "highest_NQR_line_MHz": 21.4}}}, "ground_state": {"method": "r²SCAN", "program": "dft", "energy_above_hull_meV_per_atom": 29, "magnetic_order": "none"}, "notes_on_the_results": {"notes": ["By Löwdin's projections, In's p orbital along the axis of Vzz holds 0.90 electrons, and the two across it 0.71 each on average. These counts move charge from anions to cations, so they compare only between sites with like neighbours, and to about 0.03 electron. In our tests an imbalance of under 0.2 electron followed the gradient poorly.", "At Ti1, Ti2, Rh1, Rh2 and Rh3, a coarser mesh of k-points may change the gradient by up to a quarter, or by 0.04 × 10²¹ V/m² where it is small."]}, "run_times": {"this_property": ["r²SCAN single point with electric field gradients, 2 runs (10 atoms): 16 s (1,350 k-points) and 24 s (2,646 k-points) on 16 vCPUs (AMD EPYC).", "r²SCAN single point (10 atoms, 576 k-points): 30 s on 4 vCPUs (AMD EPYC).", "Together these used 13 vCPU-minutes."]}}